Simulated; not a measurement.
{"formula": "Ta3Nb7", "space_group": "C2/m", "property": "plasma frequency and Fermi velocity", "method": {"name": "r²SCAN", "program": "The DFT code and BoltzTraP2 26.3.1", "known_error": "In our tests on 28 metals, its plasma frequencies missed the measured ones by 13% in the median and were mostly too high, most of all in the magnets Fe and FeSn, at 1.7 and 2.6 times the measured."}, "notes": ["The sums over the Fermi surface are at 300 K, without spin–orbit coupling. The plasma frequency is Drude's, unscreened. All electrons are taken to have one mean free path λ, which isn't calculated. Correlations that make electrons heavier are left out."], "caution": "Some of these results are doubtful; see the notes after them.", "structure": {"cell": {"a": 13.609, "b": 4.672, "c": 5.731, "beta": 98.17}, "sites": [["Ta", "2a", 0, 0, 0], ["Ta", "4i", 0.1992, 0, 0.3955], ["Nb", "2c", 0, 0, 0.5], ["Nb", "4i", 0.2008, 0, 0.8951], ["Nb", "4i", 0.4001, 0, 0.2993], ["Nb", "4i", 0.3996, 0, 0.7988]], "relaxed_in": "r²SCAN", "starting_structure": "a calculated one from the Alexandria database"}, "values": {"plasma_frequency_eV": 7.16, "rms_fermi_velocity_1e5_m_per_s": 5.12, "resistivity_times_mean_free_path_1e-16_ohm_m2": 5.3, "lowest_plasma_frequency_eV": 7.09, "highest_plasma_frequency_eV": 7.2, "resistivity_times_mean_free_path_along_best_axis_1e-16_ohm_m2": 5.24, "resistivity_times_mean_free_path_along_worst_axis_1e-16_ohm_m2": 5.36}, "ground_state": {"method": "r²SCAN", "program": "dft", "energy_above_hull_meV_per_atom": 5, "magnetic_order": "none"}, "notes_on_the_results": {"notes": ["The plasma frequency is 7.20 eV at 6° from a, 7.19 along b and 7.09 at 6° from the normal to the ab plane, with a root mean square of 7.16.", "The resistivity times λ is 5.24 × 10⁻¹⁶ Ω m² along b, 5.31 at 36° from the normal to the bc plane and 5.36 at 36° from c, with a harmonic mean of 5.30.", "These figures aren't quite converged: between the two densest k-meshes that were used, the lowest, the middle and the highest plasma frequency differ by 0.22, 0.23 and 0.21 eV, and their root mean square by 3%.", "A check of the slopes at some points suggests that the interpolation makes the plasma frequency about 4% too low."]}, "run_times": {"this_property": ["r²SCAN single point with band energies, 28 runs (10 atoms, 270 k-points): from 10 s (bands at 119 k-points) to 58 s (bands at 1,285 k-points) on 16 vCPUs, summing to 14 min.", "BoltzTraP2, band interpolation and Boltzmann transport, 4 runs (10 atoms, 11 bands): from 9 s (119 irreducible k-points) to 38 s (2,482 irreducible k-points) on 4 vCPUs (Intel Xeon), summing to 78 s.", "BoltzTraP2, band interpolation and Boltzmann transport, 2 runs (10 atoms, 11 bands): 3.0 min (7,547 irreducible k-points) and 13 min (15,425 irreducible k-points) on 32 vCPUs (AMD EPYC).", "Together these used 12 vCPU-hours."]}}